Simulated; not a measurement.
{"formula": "Hg2Tl6Sb", "space_group": "P-62m", "property": "Bader charges", "method": {"name": "r²SCAN, with Bader's analysis of the density", "program": "our DFT code", "known_error": "In our tests on over 100 crystals, our DFT code's and VASP's mean charges of an element differed by 0.01 e in the median, and by about 0.3 e at most, in perchlorates, where our DFT code's match a calculation with all the electrons."}, "notes": ["Sites are numbered by element in the order of the structure's list, and are given only where an element's atoms differ by 0.05 e or more.", "A Bader charge is not an oxidation state: in a salt it's usually smaller, and in an alloy it also counts how the atoms share the space.", "Our own script averages the atoms' charges, and gives any maximum of the density on a bond between two like atoms of a non-metal or metalloid to those atoms.", "Electrons between the atoms, as in an electride, count as an atom's unless the density has a maximum there.", "The values leave out spin–orbit coupling."], "structure": {"cell": {"a": 8.507, "c": 4.404}, "sites": [["Hg", "2c", "1/3", "2/3", 0], ["Tl", "3f", 0.266, 0, 0], ["Tl", "3g", 0.6005, 0, 0.5], ["Sb", "1b", 0, 0, 0.5]], "relaxed_in": "r²SCAN", "starting_structure": "a calculated one from the Alexandria database"}, "values": {"mean_charges_e": {"Hg": -0.31, "Tl": 0.18, "Sb": -0.48}, "charges_of_unlike_sites_e": {"Tl1": 0.14, "Tl2": 0.22}, "mean_basin_volumes_Å3": {"Hg": 30.5, "Tl": 30.6, "Sb": 31.7}}, "ground_state": {"method": "r²SCAN", "program": "our DFT code", "energy_above_hull_meV_per_atom": 9, "magnetic_order": "none"}, "run_times": {"this_property": ["Our DFT code, r²SCAN single point with Bader charges (9 atoms, 396 k-points): 52 s on 4 vCPUs (Intel Xeon)."]}}